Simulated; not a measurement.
{"formula": "CuSnAsSe3", "space_group": "P2_1/m", "property": "band gap under pressure", "method": {"name": "r²SCAN, from cells of slightly less and more volume with the shape and atoms relaxed, at 0 K", "program": "dft", "known_error": "In our tests of r²SCAN on nine mostly stiff crystals without moments, the gap's dE/d ln V was on average 1.0 eV from the measured one and its dE/dP 7 meV per GPa, though a soft crystal's error per GPa can be many times that."}, "notes": ["The slopes leave out spin–orbit coupling, which can change them.", "The remaining notes are on the crystal's structure and ground state.", "r²SCAN puts Cu's and Ag's filled d levels too high, so such a compound's gap is typically 0.6 to 1.1 eV too narrow, and can close."], "caution": "Some of these results are doubtful; see the notes after them.", "values": {"gap_slope_with_pressure_meV_per_GPa": null, "gap_slope_with_log_volume_eV": -0.48, "least_direct_gap_slope_with_log_volume_eV": -1.03, "hydrostatic_bulk_modulus_GPa": null}, "structure": {"cell": {"a": 8.428, "b": 3.877, "c": 8.925, "beta": 100.17}, "sites": [["Cu", "2e", 0.0647, 0.25, 0.0863], ["Sn", "2e", 0.1861, 0.25, 0.7678], ["As", "2e", 0.6726, 0.25, 0.619], ["Se", "2e", 0.1211, 0.25, 0.3634], ["Se", "2e", 0.5842, 0.25, 0.3453], ["Se", "2e", 0.769, 0.25, 0.9921]], "relaxed_in": "r²SCAN", "starting_structure": "a calculated one from the Alexandria database"}, "ground_state": {"method": "r²SCAN", "program": "dft", "energy_above_hull_meV_per_atom": 125, "band_gap_eV": 0.48, "band_gap_with_spin_orbit_eV": 0.46, "magnetic_order": "none"}, "notes_on_the_results": {"notes": ["With 2% less and more volume (steps of 0.02 in ln V), and the shape and atoms relaxed, the pressure changes by +0.38 and −0.28 GPa, which is a bulk modulus of 16.4 GPa. Each 1% of volume changes a by 0.74%, b by −0.06% and c by 0.21%, and the angles too. Since layers, chains and molecules are too easily squeezed without dispersion forces, that modulus can't be trusted, and nor can a slope per GPa, so neither counts as a result.", "The r²SCAN gap changes by +7 meV when squeezed and by −12 meV when stretched, so dE/d ln V is −0.48 eV and dE/dP is 29.5 meV per GPa. The two sides differ, so that slope is rough.", "The least direct gap changes by +19 meV when squeezed and by −22 meV when stretched, so its dE/d ln V is −1.03 eV and its dE/dP is 62.9 meV per GPa.", "Its elastic constants didn't settle whether the structure is mechanically stable, and these results are for it with its symmetry kept.", "A slope of under 1 eV in the volume is within the method's error, so even its sign is unsure."]}, "run_times": {"this_property": ["r²SCAN relaxation in a fixed cell, 7 runs (12 atoms, 150 k-points): from 15 s (5 steps) to 76 s (7 steps) on 16 vCPUs, summing to 5.2 min.", "r²SCAN single point with band energies, 3 runs (12 atoms, 80 k-points, bands at 50 k-points): 12 to 20 s each on 16 vCPUs (Intel Xeon), summing to 45 s.", "Together these used 95 vCPU-minutes."]}}